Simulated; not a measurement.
{"formula": "C4H12ORe", "space_group": "C2/c", "property": "relaxed structure and formation energy", "method": {"name": "r²SCAN+rVV10", "program": "dft", "known_error": "On molecular and organic crystals with hydrogen in our tests, none with a Hubbard U, it put 14 formation energies 0.1 eV per atom below their measured enthalpies, and made volumes 5% too small, on average. Its competing phases and elements may have used any of our builds. Put on one zero, their energies agreed within 0.13 meV per atom in nine of ten, but about one magnetic run in fifty ended in another state."}, "notes": ["The values with spin–orbit coupling rest on a further run, with no atom moved and the spins started along c. All the others leave it out.", "The hull is built from a list of measured and predicted phases of these elements, in the same method. Most of those were relaxed by a learned potential and then loosely by DFT, which in a few left the potential's cell as it was.", "In our tests the cohesive energies of 22 transition metals missed by 0.4 eV per atom on average, and a compound carries its elements' errors in proportion.", "The formation energy leaves out zero-point energy, which matters with so much hydrogen.", "The cohesive energy is relative to free atoms, and not to free molecules.", "An organic compound can lie far above the hull and still keep, since its bonds change only over high barriers.", "The groups are judged by their atoms' distances, and leave out bonds to metals.", "A label such as H1 counts that element's sites, in the structure's order.", "The formation energy is relative to hcp Re, H₂ molecules, graphite and O₂ molecules.", "Our list of phases has no other structure of this formula, so none was compared.", "Its gap is called direct or indirect in the zone of the magnetic cell, which is twice as large as the crystal's primitive cell and folds its bands.", "Without a U, the gap in r²SCAN+rVV10 of a compound with moments on an open d shell can be several times too narrow.", "The magnetic orders were compared without spin–orbit coupling, which is strong on Re, and can change which is lowest.", "r²SCAN+rVV10 can choose the wrong magnetic order, or give one to a crystal that really has none."], "values": {"formation_energy_eV_per_atom": -0.15, "energy_above_hull_meV_per_atom": 215, "cohesive_energy_eV_per_atom": 4.02, "band_gap_eV": 2.14, "gap_is_direct": false, "least_direct_gap_eV": 2.18, "density_g_per_cm3": 2.82, "volume_Å3_per_atom": 8.59, "magnetic_order": "antiferromagnetic", "kind_of_order_is_decided_in_this_method": true, "net_moment_μB_per_formula_unit": 0.0, "formation_energy_with_spin_orbit_eV_per_atom": -0.146, "band_gap_with_spin_orbit_eV": 2.1, "covalent_groups_of_non_metals_per_formula_unit": {"CH3": 4}, "dimensions_of_bonding": 0, "is_polar": false, "nearest_neighbours_Å": {"H–C": 1.09, "Re–O": 1.69}, "neighbours": {"Re": "1 O at 1.69 Å and 4 C at 2.11 Å [ReOC₄ square pyramid]", "H1, H2, H3, H4, H5 and H6": "1 C at 1.09 Å", "C1 and C2": "3 H at 1.09 Å and 1 Re at 2.11 Å", "O": "1 Re at 1.69 Å"}, "lowest_mixture_of_other_formulas": [{"formula": "CH4", "space_group": "I-43m", "share_of_atoms": 0.694, "formation_energy_eV_per_atom": -0.258, "structure_is_from": "the Materials Project"}, {"formula": "H2O", "space_group": "R-3", "share_of_atoms": 0.167, "formation_energy_eV_per_atom": -1.067, "structure_is_from": "the Materials Project"}, {"formula": "Re2C", "space_group": "P6_3/mmc", "share_of_atoms": 0.083, "formation_energy_eV_per_atom": -0.104, "structure_is_from": "the Materials Project"}, {"formula": "C", "share_of_atoms": 0.056}], "energy_above_that_mixture_meV_per_atom": 215}, "measured": ["Measured at 150 K: a = 10.922 Å, b = 5.552 Å, c = 10.894 Å and β = 90.09° (Morris et al., Journal of the Chemical Society Dalton Transactions, 2002; COD 7011643). The relaxed volume is 6.4% smaller. In the measured cell, the relaxed fractional coordinates put every atom but H within 0.10 Å of its measured place, and every H within 0.23 Å. A measured place of H is often rough, above all where it was found with X-rays, which hardly see H and put it too near the atom that it is bonded to.", "Measured: volume 9.17 Å³/atom (150 K, diffraction)."], "structure": {"cell": {"a": 10.712, "b": 5.43, "c": 10.634, "beta": 90.44}, "sites": [["Re", "4e", 0, 0.1058, 0.25], ["H", "8f", 0.0442, 0.2237, 0.4942], ["H", "8f", 0.1007, 0.4573, 0.3929], ["H", "8f", 0.1387, 0.4555, 0.1462], ["H", "8f", 0.1613, 0.1769, 0.0625], ["H", "8f", 0.188, 0.1825, 0.4127], ["H", "8f", 0.242, 0.2273, 0.2078], ["C", "8f", 0.0937, 0.2583, 0.4065], ["C", "8f", 0.1547, 0.2576, 0.1564], ["O", "4e", 0, 0.7937, 0.25]], "relaxed_in": "r²SCAN+rVV10", "before_relaxation": {"source": "a measured one from the Crystallography Open Database", "space_group": "C2/c", "cell": {"a": 10.922, "b": 5.552, "c": 10.894, "beta": 90.09}, "sites": [["Re", "4e", 0, 0.1135, 0.25], ["H", "8f", 0.0543, 0.204, 0.48], ["H", "8f", 0.0917, 0.4392, 0.3983], ["H", "8f", 0.1469, 0.4398, 0.1593], ["H", "8f", 0.1502, 0.2048, 0.0692], ["H", "8f", 0.1814, 0.204, 0.4012], ["H", "8f", 0.2287, 0.2048, 0.1969], ["C", "8f", 0.0937, 0.2593, 0.4028], ["C", "8f", 0.151, 0.2599, 0.1559], ["O", "4e", 0, 0.8102, 0.25]]}}, "notes_on_the_results": {"notes": ["DFT reaches this structure both by itself and after a learned potential has taken the relaxation's first steps. No distortion of lower symmetry was looked for, except any that an order of spins or orbitals brings, so the crystal may be unstable against one.", "Its volume ends 6% smaller than in the measured structure from which it began. The calculation leaves out thermal and zero-point expansion.", "The strongest bonds, judged by their lengths, form separate ReH₁₂C₄O groups, and the shortest contact between those is H–H at 2.32 Å. Between atoms other than H it is C–O at 3.49 Å.", "The relaxed crystal is itself among the listed phases, and the Materials Project or the COD lists a sample in its space group."]}, "run_times": {"relaxation_and_ground_state": ["The learned potential PET-MAD, first guess at the structure, which DFT may not use (36 atoms): 31 s on 4 vCPUs (AMD EPYC).", "r²SCAN+rVV10 single point, 14 runs (spin-polarised): from 5 s (36 atoms, 24 k-points, light settings) to 9 s (72 atoms, 12 k-points, light settings) on 16 vCPUs (AMD EPYC), summing to 1.8 min.", "r²SCAN+rVV10 single point (36 atoms, 24 k-points, light settings): 6 s on 4 vCPUs (AMD EPYC).", "r²SCAN+rVV10 relaxation, 4 runs (spin-polarised): from 14 s (36 atoms, 128 k-points, 2 steps) to 26 s (72 atoms, 64 k-points, 2 steps) on 16 vCPUs (AMD EPYC), summing to 78 s.", "r²SCAN+rVV10 single point with band energies, 3 runs (72 atoms, spin-polarised): from 11 s (12 k-points, bands at 14 k-points) to 34 s (64 k-points, bands at 44 k-points) on 16 vCPUs (AMD EPYC), summing to 78 s.", "r²SCAN+rVV10+SOC single point with band energies (72 atoms, 12 k-points, bands at 14 k-points): 41 s on 16 vCPUs (AMD EPYC).", "Together these used 83 vCPU-minutes."]}}